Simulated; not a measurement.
{"molecule": "ReMe", "what": "How methylrhenium ionises, takes up an electron and breaks into ions, in the gas", "formula": "CH3Re", "ligands": {"Me": "methyl"}, "about": "Each species is calculated as one molecule in vacuum, in its lowest form found. Molecules are chosen to fill series, and some have never been made.", "series": ["The ions of MMe, in the gas", "The ions of ReX, in the gas", "The ions of ReOₙMe, in the gas", "The ions of ReMeₙ, in the gas", "Ions by the loss of Me from MMe, in the gas", "Ions by the loss of X from ReX, in the gas", "Ions by the loss of Me from ReOₙMe, in the gas", "Ions by the loss of Me from ReMeₙ, in the gas"], "method": {"program": "PySCF 2.15.1, with density fitting. Our own code converges most of its orbitals, by direct minimisation, moves the atoms, and does some of its sums in a faster order.", "structures": "Relaxed in ωB97X-D3(BJ) and def2-TZVP (def2-SVP on C and H past 12 atoms), with core potentials beyond Kr, and with diffuse s and p functions for an anion. Differences of its forces gave the harmonic vibrations. Hirshfeld's charges and spins rest on spherical, spin-restricted Hartree–Fock atoms in their ground configurations, with fractional fillings.", "search": "A neutral's shapes, conformers and spins were searched with the learned potential OrbMol-v2, and then with DFT. Each ion was relaxed in its likely spins, first in def2-SVP, from the neutral's structure, from forms that the potential proposed and, with up to 8 atoms, from stretched and bent ones. It's the lowest form that any start reached, even if its bonds changed. Other isomers weren't searched for, and may lie lower.", "energies": "Differences of single points on those structures, with all electrons and scalar relativity (X2C), in x2c-TZVPPall with diffuse s, p and d functions (on H, x2c-TZVPall with a diffuse s). Each electronic state is the lowest found in ωB97X-D3(BJ), and the other methods start from it. Open shells are unrestricted, and so is a singlet where that was found to lower it. The main method is ωB97M-V, whose VV10 term is added after convergence, and B2GP-PLYP is a double hybrid. Each species has the spin that is lowest in ωB97M-V, unless all three other functionals put another lower. PBE0, and r²SCAN more so, tend to spread a hole or an extra electron too widely, which makes such ions too stable. An anion counts only if it holds its electron, in ωB97M-V and at its own structure, since the energy of one that doesn't depends on the basis.", "CCSD(T)": "On BHandHLYP's determinant of the same state, in x2c-QZVPPall with diffuse s to f functions (on H, x2c-TZVPPall with diffuse s and p). The empty orbitals are cut to the natural ones with fillings over about 10⁻⁴, and MP2 adds the rest. The valence is correlated, with the outer core of groups 1 to 12 and the filled d shell of groups 13 and 14. It isn't extrapolated to a complete basis.", "shared_terms": "Every method's value includes the same spin–orbit shift, from two-component X2C with Boettger's screening, in a split-valence basis, with 30% exact and 70% non-collinear Slater exchange, whose spin part is scaled where a transition metal's spin would otherwise change. In tests that scaling itself lowered a state by up to 0.14 eV (2% of an ionisation energy), and which states had it isn't recorded. The shift can also miss much of a degenerate level's lowering, which matters most in small radicals of heavy metals. Adiabatic values and thresholds are for 0 K, with the same unscaled zero-point energies. Vertical ones have none. An affinity is positive where the anion lies below the neutral.", "neutrals_whose_search_was_refined_in_PBE0-D3(BJ)_in_dft": ["CH3"]}, "checks_against_measurements": ["On 24 measured vertical ionisation energies of transition metals' compounds (d⁰ and d¹⁰ halides and oxides, metallocenes and two carbonyls), ωB97M-V is off by a mean of 0.22 eV (2.3%), which passes the limit of 5% that was set beforehand, as do its trends. Its mean signed error is -0.7%, and its largest is 0.64 eV. Its differences between related molecules are 32% off, and 27 of the 30 that are clearly not zero have the right sign. The other methods' mean errors are PBE0-D3(BJ) 3.5% on 24, r²SCAN-D4 4.2% on 24, B2GP-PLYP-D3(BJ) 4.2% on 24, CCSD(T) 1.6% on 16.", "On 23 measured adiabatic ionisation energies of transition metals' compounds (small oxides, carbonyls, Cp compounds and three monofluorides), ωB97M-V is off by a mean of 0.22 eV (2.9%), which passes the limit of 5% that was set beforehand, as do its trends. It had no case like this one, so this counts as unchecked.", "On 36 measured adiabatic electron affinities of transition metals' compounds (mostly oxides and carbonyls, with only two halides), ωB97M-V is off by a mean of 0.20 eV (9.8%), which passes the limit of 12% that was set beforehand, as do its trends. It had no case like this one, so this counts as unchecked.", "On 14 measured vertical detachment energies (two thirds of them of metal halides' closed-shell anions), ωB97M-V is off by a mean of 0.13 eV (2.7%), but that is too few to judge. It gave no value for 1 more. Its mean signed error is -2.0%, and its largest is 0.22 eV. Its differences between related molecules are 17% off, and 5 of the 5 that are clearly not zero have the right sign. The other methods' mean errors are PBE0-D3(BJ) 11.1% on 14, r²SCAN-D4 15.0% on 14, B2GP-PLYP-D3(BJ) 5.4% on 14, CCSD(T) 1.2% on 14.", "On 16 measured thresholds of dissociative ionisation (of halomethanes, three hydrides and three carbonyls), ωB97M-V is off by a mean of 0.25 eV (2.1%), which passes the limit of 3% that was set beforehand, as do its trends. It had no case like this one, so this counts as unchecked.", "Vertical affinities and the other thresholds have no check of their own."], "check_of_the_search": "120 of these molecules, of up to 25 atoms, were drawn at random and calculated again from other starts, with twice the search. Of 63 main-group ones, 59 kept their ionisation energies and adiabatic affinity within 0.05 eV (about 0.5% of an ionisation energy), and in 1 a value changed by over 0.2 eV or only one search found the ion. Of 57 with a transition metal, 54 kept their ionisation energies and adiabatic affinity within 0.05 eV (about 0.5% of an ionisation energy), and in none a value changed by over 0.2 eV or only one search found the ion.", "check_in_a_second_code": "Psi4 1.11 repeated ωB97M-V's single points for 56 small molecules drawn at random, from its own first guess and with no search for the electronic state. Of 99 adiabatic ionisation energies and affinities, 88 agree within 0.02 eV (about 0.2% of an ionisation energy, or 1% of an affinity), and 9 differ by over 0.1 eV. In 8 of those Psi4's total energies are the higher, as they would be if it stopped in a higher state. The median difference is 0.3 meV. ", "doubts": ["Some of these results are doubtful; see the notes after them."], "ionisation": {"vertical_ionisation_energy": {"eV": {"ωB97M-V": 7.29, "PBE0-D3(BJ)": 6.91, "r²SCAN-D4": 6.82, "B2GP-PLYP-D3(BJ)": 7.15, "CCSD(T)": 7.09}, "agreement": "They agree on its sign, and span 0.47 eV (6% of ωB97M-V's).", "of_which_eV": {"spin–orbit": 0.05}}, "adiabatic_ionisation_energy": {"eV": {"ωB97M-V": 7.29, "PBE0-D3(BJ)": 6.91, "r²SCAN-D4": 6.82, "B2GP-PLYP-D3(BJ)": 7.15, "CCSD(T)": 7.1}, "agreement": "They agree on its sign, and span 0.47 eV (6% of ωB97M-V's).", "of_which_eV": {"zero-point": 0.01, "spin–orbit": 0.05}}, "the_ion's_relaxation_from_the_neutral's_structure_in_ωB97M-V_eV": 0.0, "the_orbital_that_is_emptied_in_ωB97M-V": {"percent_on": {"Re 6s": 71, "Re 5d": 27}, "rms_radius_Å": 1.8, "without_that_electron_it_is_a": "sextet"}}, "attachment": {"vertical_electron_affinity": {"eV": {"ωB97M-V": 0.39, "PBE0-D3(BJ)": 0.45, "r²SCAN-D4": 0.47, "B2GP-PLYP-D3(BJ)": 0.35, "CCSD(T)": 0.49}, "agreement": "They agree on its sign, and span 0.14 eV (36% of ωB97M-V's).", "of_which_eV": {"spin–orbit": 0.01}}, "adiabatic_electron_affinity": {"eV": {"ωB97M-V": 0.52, "PBE0-D3(BJ)": 0.54, "r²SCAN-D4": 0.55, "B2GP-PLYP-D3(BJ)": 0.46, "CCSD(T)": 0.64}, "agreement": "They agree on its sign, and span 0.18 eV (35% of ωB97M-V's).", "of_which_eV": {"zero-point": 0.04, "spin–orbit": -0.01}}, "anion's_vertical_detachment_energy": {"eV": {"ωB97M-V": 0.69, "PBE0-D3(BJ)": 0.72, "r²SCAN-D4": 0.74, "B2GP-PLYP-D3(BJ)": 0.65, "CCSD(T)": 0.78}, "agreement": "They agree on its sign, and span 0.13 eV (19% of ωB97M-V's).", "of_which_eV": {"spin–orbit": 0.0}}, "the_ion's_relaxation_from_the_neutral's_structure_in_ωB97M-V_eV": -0.11, "the_extra_electron's_orbital_in_the_relaxed_anion_in_ωB97M-V": {"percent_on": {"C 2p": 22, "Re 5d": 22, "Re 6s": 20, "C 2s": 4, "beyond the free atoms' filled and partly filled shells": 31}, "rms_radius_Å": 2.5, "without_that_electron_it_is_a": "quintet"}}, "breaking": {"a_threshold_is": "The least energy that an electron has to bring, for two parts at rest in their lowest forms. An ion can appear later than that, since no barrier or rate of breaking is calculated, and attachment happens only at the molecule's resonances, which aren't calculated either. A negative threshold means that the step gives out energy. To break a bond into neutrals or an ion pair, an electron usually has to excite the molecule first, which can take several eV more than the energy given. Only the breaks that are listed were calculated, and another, such as one within a ligand or the loss of H2 or HX, may need less.", "breaks": [{"parts": [{"species": "Re", "name": "rhenium atom", "spins": {"Re": "sextet", "Re⁺": "septet"}, "in_ωB97M-V_eV": {"adiabatic ionisation energy": 7.96}, "notes": ["No form of Re⁻ was found that holds its electron and lies less than 1 eV above Re, in ωB97X-D3(BJ) and without zero-point energy."]}, {"species": "CH3", "name": "methyl radical", "spins": {"CH3": "doublet", "CH3⁺": "singlet", "CH3⁻": "singlet"}, "in_ωB97M-V_eV": {"adiabatic ionisation energy": 9.74, "adiabatic electron affinity": 0.05}}], "thresholds": [{"bond dissociation energy at 0 K": "ReMe → Re + CH3", "eV": {"ωB97M-V": 2.04, "PBE0-D3(BJ)": 2.19, "r²SCAN-D4": 2.21, "B2GP-PLYP-D3(BJ)": 2.06, "CCSD(T)": 1.92}, "agreement": "They agree on its sign, and span 0.29 eV (14% of ωB97M-V's).", "of_which_eV": {"zero-point": -0.13, "spin–orbit": 0.08}}, {"dissociative ionisation": "e⁻ + ReMe → Re⁺ + CH3 + 2 e⁻", "eV": {"ωB97M-V": 10.01, "PBE0-D3(BJ)": 9.7, "r²SCAN-D4": 9.57, "B2GP-PLYP-D3(BJ)": 9.9, "CCSD(T)": 9.63}, "agreement": "They agree on its sign, and span 0.44 eV (4% of ωB97M-V's).", "of_which_eV": {"zero-point": -0.13, "spin–orbit": 0.1}, "dissociation_energy_of_ReMe⁺_into_these_in_ωB97M-V_eV": 2.71}, {"dissociative ionisation": "e⁻ + ReMe → Re + CH3⁺ + 2 e⁻", "eV": {"ωB97M-V": 11.78, "PBE0-D3(BJ)": 12.18, "r²SCAN-D4": 12.36, "B2GP-PLYP-D3(BJ)": 11.84, "CCSD(T)": 11.73}, "agreement": "They agree on its sign, and span 0.63 eV (5% of ωB97M-V's).", "of_which_eV": {"zero-point": -0.09, "spin–orbit": 0.08}, "dissociation_energy_of_ReMe⁺_into_these_in_ωB97M-V_eV": 4.48}, {"dissociative attachment": "e⁻ + ReMe → Re + CH3⁻", "eV": {"ωB97M-V": 1.99, "PBE0-D3(BJ)": 2.27, "r²SCAN-D4": 2.34, "B2GP-PLYP-D3(BJ)": 2.11, "CCSD(T)": 1.87}, "agreement": "They agree on its sign, and span 0.47 eV (24% of ωB97M-V's).", "of_which_eV": {"zero-point": -0.16, "spin–orbit": 0.08}, "dissociation_energy_of_ReMe⁻_into_these_in_ωB97M-V_eV": 2.51}, {"ion pair": "e⁻ + ReMe → Re⁺ + CH3⁻ + e⁻", "eV": {"ωB97M-V": 9.95, "PBE0-D3(BJ)": 9.77, "r²SCAN-D4": 9.7, "B2GP-PLYP-D3(BJ)": 9.95, "CCSD(T)": 9.58}, "agreement": "They agree on its sign, and span 0.37 eV (4% of ωB97M-V's).", "of_which_eV": {"zero-point": -0.16, "spin–orbit": 0.1}}]}], "notes": ["In ωB97M-V the lowest dissociative ionisation here is e⁻ + ReMe → Re⁺ + CH3 + 2 e⁻, at 10.01 eV. It's the lowest in the other methods too."]}, "structures": [{"species": "ReMe", "spin": "quintet", "⟨S²⟩_in_ωB97M-V": 6.05, "spins_relaxed": ["singlet", "triplet", "quintet", "septet"], "starts_relaxed": {"by the learned potential": 64, "by DFT": 20}, "in_ωB97X-D3(BJ)": {"parts": [{"part": "Re", "count": 1, "Hirshfeld_charge_e": 0.1, "Hirshfeld_spin": 3.9}, {"part": "Me", "count": 1, "distances_Å": {"Re–C": 2.042}, "Hirshfeld_charge_e": -0.1, "Hirshfeld_spin": 0.1}], "zero_point_energy_eV": 0.941, "harmonic_wavenumbers_cm⁻¹": "586 627 627 1227 1431 1431 3020 3111 3111", "atoms_Å": "Re 0.000 0.000 0.000; C 0.820 -0.535 1.792; H 0.902 -1.627 1.850; H 1.818 -0.091 1.889; H 0.184 -0.176 2.611"}}, {"species": "ReMe⁺", "spin": "sextet", "⟨S²⟩_in_ωB97M-V": 8.77, "spins_relaxed": ["doublet", "quartet", "sextet"], "electronic_energies_of_other_low_spins_over_this_one_eV": {"doublet": {"ωB97M-V": 0.55, "PBE0-D3(BJ)": 0.68, "r²SCAN-D4": 0.37, "B2GP-PLYP-D3(BJ)": 0.19}}, "starts_relaxed": {"by the learned potential": 30, "by DFT": 9}, "in_ωB97X-D3(BJ)": {"parts": [{"part": "Re", "count": 1, "Hirshfeld_charge_e": 0.91, "Hirshfeld_spin": 4.88}, {"part": "Me", "count": 1, "distances_Å": {"Re–C": 2.042}, "Hirshfeld_charge_e": 0.09, "Hirshfeld_spin": 0.12}], "zero_point_energy_eV": 0.948, "harmonic_wavenumbers_cm⁻¹": "574 672 672 1262 1410 1410 3028 3130 3130", "atoms_Å": "Re 0.000 0.000 0.000; C 0.945 0.307 -1.785; H 0.301 -0.046 -2.598; H 1.889 -0.249 -1.792; H 1.144 1.377 -1.907"}}, {"species": "ReMe⁻", "spin": "sextet", "⟨S²⟩_in_ωB97M-V": 8.78, "spins_relaxed": ["doublet", "quartet", "sextet"], "electronic_energies_of_other_low_spins_over_this_one_eV": {"quartet": {"ωB97M-V": 0.57, "PBE0-D3(BJ)": 0.44, "r²SCAN-D4": 0.3, "B2GP-PLYP-D3(BJ)": 0.56, "note": "This is a mixture of spins (⟨S²⟩ is 4.17 in ωB97M-V), so the pure quartet's gap may differ much."}}, "starts_relaxed": {"by the learned potential": 24, "by DFT": 7}, "in_ωB97X-D3(BJ)": {"parts": [{"part": "Re", "count": 1, "Hirshfeld_charge_e": -0.6, "Hirshfeld_spin": 4.84}, {"part": "Me", "count": 1, "distances_Å": {"Re–C": 2.187}, "Hirshfeld_charge_e": -0.4, "Hirshfeld_spin": 0.16}], "zero_point_energy_eV": 0.899, "harmonic_wavenumbers_cm⁻¹": "423 499 499 1139 1441 1442 2974 3045 3045", "atoms_Å": "Re 0.000 0.000 0.000; C -1.859 -0.320 -1.108; H -2.738 -0.056 -0.501; H -1.891 0.292 -2.022; H -1.969 -1.373 -1.410"}}], "notes_on_the_results": {"doubts": ["ωB97M-V is 0.38 eV from CCSD(T) for e⁻ + ReMe → Re⁺ + CH3 + 2 e⁻ (and over 0.35 eV for 1 more threshold), so the main value is unsure."]}, "run_times": ["search over shapes, conformers and spins, with the learned potential OrbMol-v2 (5 atoms): 18 s on 4 vCPUs (AMD EPYC).", "ωB97X-D3(BJ) relaxations of a neutral species, with its vibrations, and its single points in four functionals and with spin–orbit coupling, and its ions at that structure, its Hartree–Fock orbitals and its dipole in small fields, in PySCF, 3 runs (1 to 5 atoms): 35 to 562 s each on 4 vCPUs (AMD EPYC).", "CCSD(T) in a quadruple-zeta basis, in PySCF, 3 runs (5 atoms): 152 to 304 s each on 8 vCPUs (AMD EPYC).", "search over the ions' shapes, conformers and spins, with the learned potential OrbMol-v2, 2 runs (4 to 5 atoms): 24 to 28 s each on 4 vCPUs (AMD EPYC).", "ωB97X-D3(BJ) relaxations of a cation, with its vibrations, and its single points in four functionals and with spin–orbit coupling, in PySCF, 3 runs (1 to 5 atoms): 17 to 375 s each on 4 vCPUs (AMD EPYC).", "ωB97X-D3(BJ) relaxations of an anion, with its vibrations, and its single points in four functionals and with spin–orbit coupling, in PySCF, 2 runs (4 to 5 atoms): 29 to 515 s each on 4 vCPUs (AMD EPYC).", "CCSD(T) in a quadruple-zeta basis, in PySCF, 5 runs (1 to 4 atoms): 9 to 49 s each on 4 vCPUs (AMD EPYC).", "ωB97X-D3(BJ) relaxations of an anion, in PySCF (1 atoms): 19 s on 4 vCPUs (AMD EPYC)."]}